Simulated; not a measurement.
{"formula": "La2Pd3Cu2", "space_group": "Cmcm", "property": "electric field gradients and quadrupole couplings", "method": {"name": "r²SCAN", "program": "our DFT code", "known_error": "In our tests on 74 crystals, 83 quadrupole couplings of various elements lay typically 10% from the measured ones, and within 25% four times in five, though small ones can be far off."}, "notes": ["The gradients are for atoms at rest. Vzz is the tensor's principal value of largest size. A coupling is the size of eQVzz/h, for the isotope's tabulated quadrupole moment Q (Stone, IAEA, INDC(NDS)-0833, 2021). A site's number counts its element's sites in the structure's order."], "caution": "Some of these results are doubtful; see the notes after them.", "structure": {"cell": {"a": 4.134, "b": 18.92, "c": 7.25}, "sites": [["La", "4c", 0, 0.0667, 0.25], ["La", "4c", 0, 0.8406, 0.25], ["Pd", "4c", 0, 0.2218, 0.25], ["Pd", "8f", 0, 0.4342, 0.0606], ["Cu", "8f", 0, 0.3023, 0.5537]], "relaxed_in": "r²SCAN", "starting_structure": "a calculated one from the Alexandria database"}, "values": {"sites": {"La1": {"Vzz_1e21_V_per_m2": -3.89, "asymmetry": 0.38, "isotope": "139La", "quadrupole_coupling_size_MHz": 19.4, "highest_NQR_line_MHz": 4.09}, "La2": {"Vzz_1e21_V_per_m2": -5.1, "asymmetry": 0.23, "isotope": "139La", "quadrupole_coupling_size_MHz": 25.4, "highest_NQR_line_MHz": 5.42}, "Pd1": {"Vzz_1e21_V_per_m2": 13.3, "asymmetry": 0.3, "isotope": "105Pd", "quadrupole_coupling_size_MHz": 213, "highest_NQR_line_MHz": 62.8}, "Pd2": {"Vzz_1e21_V_per_m2": 12.2, "asymmetry": 0.74, "isotope": "105Pd", "quadrupole_coupling_size_MHz": 195, "highest_NQR_line_MHz": 53.9}, "Cu": {"Vzz_1e21_V_per_m2": 1.22, "asymmetry": 0.48, "Vzz_axis": "at 54° to its shortest bond (to Pd)", "isotope": "63Cu", "quadrupole_coupling_size_MHz": 6.5, "highest_NQR_line_MHz": 3.37}}}, "ground_state": {"method": "r²SCAN", "program": "our DFT code", "energy_above_hull_meV_per_atom": 58, "magnetic_order": "none"}, "notes_on_the_results": {"notes": ["By Löwdin's projections, Cu's d orbitals hold 9.75 electrons, and dxy + dx²−y² − (dxz + dyz)/2 − dz² is +0.01, with z along the axis of Vzz. These counts move charge from anions to cations, so they compare only between sites with like neighbours, and to about 0.03 electron. A positive imbalance makes Vzz more positive, but uneven p orbitals, which aren't counted, often outweigh it.", "The gradient at Pd1 and Pd2 is what is left of large parts that cancel. In our repeats of gradients over 0.3 × 10²¹ V/m² that passed our other checks, our DFT code's and VASP's sizes differed by over a quarter at 3 of 36 sites of Pd and 12 of 55 of Pt.", "At La1, La2, Pd1 and Pd2, a coarser mesh of k-points may change the gradient by up to a quarter, or by 0.04 × 10²¹ V/m² where it is small."]}, "run_times": {"this_property": ["Our DFT code, r²SCAN single point with electric field gradients, 2 runs (14 atoms): 12 s (360 k-points) and 40 s (756 k-points) on 16 vCPUs.", "Our DFT code, r²SCAN single point (14 atoms, 360 k-points): 52 s on 16 vCPUs (Intel Xeon).", "Together these used 28 vCPU-minutes."]}}